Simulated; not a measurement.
{"material": "amorphous SiO₂/largely crystalline HfO₂ with an oxide layer of 50% Sr and 50% Y", "family": "dipole layers between amorphous silica and largely crystalline hafnia", "design": {"dopant": "Sr", "codopant": "Y", "share": 50}, "added_cations_1e14_per_cm2": {"Sr": 3.63, "Y": 3.63}, "method": "Learned potentials made this structure. NEP89 quenched the two films, and PET-MAD relaxed them, and then, with every mass set to 25 u, melted the middle of the stack at 5000 K, held it at 3200 K for 4.5 ps, cooled it to 1400 K in 9 ps and then to 100 K, and relaxed it. r²SCAN at 500 eV (PAW, Γ point, dipole correction) then relaxed it for up to 12 steps, towards 0.12 eV/Å. Atoms tagged 0 stayed where the potentials put them, and those tagged 2 moved as one body. The undoped stacks' and crystalline oxides' values were calculated beforehand in the DFT code, with the same PAW files. A threshold shift is the vacuum step of a blank, which is the same stack with a layer of HfO₂, less this stack's.", "check_against_measurements": "This method missed its check: for six elements, differences between mean shifts were 0.32 V off, where 0.25 was allowed and predicting no change gives 0.44. That supports a large change's direction, and not its size. The other quantities are unchecked. Measured with Sr alone, in other stacks: the most negative of five caps of unknown dose (Kirsch et al., Applied Physics Letters, 2008), whose shifts were 0.25 to 0.6 V in size (Sivasubramani et al., VLSI Symposium 2007). Measured with Y alone, in other stacks: −0.14 V for 0.1 nm of its oxide, and −0.22 V for 0.7 nm (Zheng et al., IEEE Transactions on Electron Devices, 2022).", "limits": "There is no silicon channel, gate metal or fixed charge, and the layer was put at the interface by hand. The potentials have no explicit long-range electrostatics. PET-MAD's energies favour large dipoles more than r²SCAN's do, so it probably exaggerates differences between layers. The slab's free faces can set its gap. The melt's height is fixed by an assumed volume for each oxide, which the added thickness mostly repeats.", "note": "This is one small glass. Its step scatters from glass to glass by 0.6 to 1.2 V, depending on the layer, so only the mean of many is a prediction. A state's shares are as the DFT code divides it among the atoms, and another division would give other shares.", "zero_of_the_shifts": "The blank only adds HfO₂ to HfO₂, which should shift nothing, yet its vacuum step lies 0.26 ± 0.05 V from that of the stack with no layer, for an unknown cause. So the zero of these shifts is unsure by about that much, and those from the blank were mostly more negative than the measured ones.", "threshold_shift_of_all_cells_V": {"mean": -0.611, "standard_error": 0.078, "cells": 128, "mean_from_the_stack_with_no_layer": -0.346}, "r2SCAN": {"vacuum_step_hafnia_less_silica_eV": -0.408, "slab_gap_eV": 4.032, "highest_filled_state_shares": {"O": 0.95, "Si": 0.02, "Hf": 0.01, "Y": 0.01, "Sr": 0.01}, "lowest_empty_state_shares": {"O": 0.42, "Si": 0.01, "Hf": 0.56, "Y": 0.0, "Sr": 0.01}, "threshold_shift_V": -1.181, "largest_force_left_eV_per_angstrom": 0.109, "dopants": {"Sr": {"effective_coordination_number": 4.91, "oxygen_bond_angstrom": 2.532, "share_of_its_oxygens_on_Si": 0.45, "share_of_its_oxygens_on_Hf": 0.6}, "Y": {"effective_coordination_number": 5.27, "oxygen_bond_angstrom": 2.274, "share_of_its_oxygens_on_Si": 0.75, "share_of_its_oxygens_on_Hf": 0.31}}, "Si_O_Si_bridges": 38, "oxygens_on_one_Si": 19, "O_O_bonds": 0}, "structure_from_the_learned_potentials": {"cell_angstrom": [10.5, 10.5, 29.0], "elements": "O Si O O Si O O O O O O O Si Si O O Si Si O O Si O O O O O O Si Si O Si Si O Si Si Si O Si O O O Si Si O O O O O Si Si O O Si Si O O O O O O Si O O O O Si O O O O Si O O O O Hf O O Hf O O O O O O O Hf O O O O O O Hf O O O O Hf O O O Hf Hf O O Hf Hf O O O O O O O O Hf O Hf O Hf Hf O Hf O Hf O Hf O Hf Hf O Hf O O Hf O Hf Hf O O Hf O Hf O Y O Y O O O O Y O Sr O O Sr O Sr Sr Y", "tags": "111010100010011100000100100111111011000101011111000100100001010010110010122222112211112221212122112212111122211111121222122221212111212122211211111111111111111111", "positions_angstrom": [[2.141, 8.035, 10.094], [6.214, 7.63, 17.576], [7.65, 0.52, 14.17], [10.174, 3.996, 5.1], [5.756, 2.874, 11.126], [6.128, 1.006, 5.578], [5.493, 1.815, 9.924], [4.032, 7.667, 8.201], [0.287, 7.834, 7.416], [8.171, 8.088, 7.766], [4.452, 3.191, 12.022], [9.475, 1.37, 5.491], [5.433, 10.312, 6.472], [2.863, 3.986, 9.29], [10.074, 8.865, 9.713], [6.874, 2.149, 12.128], [9.619, 8.668, 8.166], [2.504, 10.096, 6.734], [2.319, 4.42, 5.478], [2.261, 8.677, 5.932], [0.765, 8.012, 5.872], [6.957, 6.814, 9.867], [1.303, 0.606, 6.361], [10.314, 9.224, 5.261], [0.166, 6.461, 10.393], [5.412, 8.695, 6.155], [7.575, 3.194, 5.402], [0.624, 7.985, 10.674], [4.592, 9.429, 11.759], [3.226, 5.047, 10.38], [5.336, 4.395, 15.226], [6.592, 0.795, 12.92], [10.082, 4.059, 9.737], [4.936, 7.294, 6.897], [7.027, 5.684, 11.054], [10.075, 5.11, 11.04], [6.409, 2.52, 7.704], [6.594, 1.3, 8.766], [6.242, 6.45, 7.344], [1.958, 2.732, 9.423], [8.523, 5.543, 8.324], [6.321, 10.439, 15.114], [10.264, 0.127, 6.145], [8.03, 1.17, 9.403], [0.32, 4.628, 12.35], [7.598, 7.583, 16.67], [6.283, 6.236, 12.346], [3.419, 10.369, 12.414], [9.132, 2.937, 5.808], [0.816, 5.0, 5.732], [6.099, 10.469, 7.955], [6.108, 10.048, 11.996], [6.217, 2.586, 6.079], [9.75, 4.507, 8.198], [6.184, 8.904, 14.784], [9.269, 3.171, 7.413], [0.504, 5.069, 7.33], [4.152, 6.164, 6.021], [0.719, 6.55, 5.168], [4.432, 9.346, 10.147], [3.755, 4.588, 6.251], [0.597, 8.525, 12.162], [2.544, 9.824, 8.326], [3.454, 4.271, 7.815], [2.027, 1.123, 15.054], [7.463, 6.754, 8.337], [6.364, 4.279, 10.554], [8.551, 5.391, 11.46], [3.888, 0.28, 6.331], [4.923, 3.544, 5.753], [3.308, 8.692, 9.214], [9.679, 10.195, 7.608], [6.606, 0.622, 19.594], [2.74, 2.373, 21.88], [0.014, 2.364, 22.075], [4.144, 7.614, 22.37], [2.772, 0.616, 23.831], [8.024, 0.616, 23.831], [10.383, 2.255, 19.098], [0.312, 3.988, 15.138], [0.008, 5.861, 22.079], [8.018, 4.115, 23.846], [1.528, 3.519, 19.154], [8.512, 2.568, 18.212], [1.204, 6.548, 16.144], [3.793, 4.275, 20.239], [9.391, 4.111, 22.37], [2.768, 4.113, 23.84], [0.334, 0.609, 23.89], [1.557, 7.636, 18.896], [2.732, 5.858, 21.883], [2.231, 6.37, 13.519], [7.982, 5.859, 21.885], [8.373, 5.731, 19.638], [7.991, 2.375, 21.884], [0.015, 9.359, 22.071], [6.089, 9.023, 18.367], [3.622, 7.561, 20.291], [1.482, 2.364, 23.462], [8.021, 7.612, 23.836], [9.428, 5.934, 17.976], [5.58, 7.619, 23.9], [5.189, 4.67, 18.729], [1.68, 0.206, 16.744], [3.296, 5.684, 18.128], [9.39, 4.012, 20.238], [4.144, 4.115, 22.37], [6.733, 2.367, 23.467], [5.261, 9.364, 22.078], [3.164, 1.479, 17.699], [0.348, 1.694, 17.227], [0.037, 9.184, 17.058], [3.227, 9.467, 18.005], [5.252, 4.291, 16.848], [1.392, 0.678, 19.59], [0.33, 7.612, 23.895], [0.478, 5.606, 14.166], [5.584, 0.615, 23.892], [9.396, 7.61, 22.367], [5.577, 4.115, 23.899], [5.117, 0.366, 18.313], [4.15, 0.617, 22.366], [2.769, 7.612, 23.837], [6.728, 5.864, 23.47], [5.265, 2.368, 22.077], [7.426, 2.37, 19.853], [5.258, 5.867, 22.084], [2.381, 9.391, 19.831], [2.739, 9.362, 21.882], [2.389, 6.017, 19.831], [9.838, 7.334, 16.654], [5.1, 2.525, 18.944], [1.481, 9.359, 23.462], [4.064, 3.468, 14.759], [7.991, 9.362, 21.883], [3.072, 2.27, 19.637], [0.327, 4.111, 23.896], [9.401, 0.611, 22.365], [6.731, 9.364, 23.464], [2.445, 8.967, 15.617], [3.916, 0.389, 20.181], [1.477, 5.859, 23.466], [6.789, 4.297, 19.897], [2.824, 7.589, 17.042], [9.146, 7.445, 20.278], [4.037, 5.664, 12.461], [6.467, 6.401, 18.674], [6.92, 6.842, 14.48], [9.358, 6.72, 14.727], [9.233, 1.012, 20.23], [4.813, 7.389, 16.803], [5.347, 0.88, 14.06], [2.344, 8.597, 13.479], [4.943, 5.846, 14.573], [8.37, 9.483, 19.288], [4.214, 7.983, 12.401], [6.922, 4.281, 14.885], [10.309, 1.413, 9.497], [6.148, 0.592, 16.556], [2.202, 3.603, 16.548], [8.739, 2.806, 15.792], [3.416, 1.813, 13.545]]}, "structure_after_r2SCAN": {"cell_angstrom": [10.5, 10.5, 29.0], "elements": "O Si O O Si O O O O O O O Si Si O O Si Si O O Si O O O O O O Si Si O Si Si O Si Si Si O Si O O O Si Si O O O O O Si Si O O Si Si O O O O O O Si O O O O Si O O O O Si O O O O Hf O O Hf O O O O O O O Hf O O O O O O Hf O O O O Hf O O O Hf Hf O O Hf Hf O O O O O O O O Hf O Hf O Hf Hf O Hf O Hf O Hf O Hf Hf O Hf O O Hf O Hf Hf O O Hf O Hf O Y O Y O O O O Y O Sr O O Sr O Sr Sr Y", "tags": "111010100010011100000100100111111011000101011111000100100001010010110010122222112211112221212122112212111122211111121222122221212111212122211211111111111111111111", "positions_angstrom": [[2.083, 7.966, 10.03], [6.211, 6.93, 17.64], [7.614, 0.159, 14.166], [10.174, 3.996, 5.1], [5.68, 2.7, 11.227], [6.128, 1.006, 5.578], [5.475, 1.745, 9.927], [4.032, 7.667, 8.201], [0.287, 7.834, 7.416], [8.171, 8.088, 7.766], [4.364, 2.944, 12.13], [9.475, 1.37, 5.491], [5.433, 10.312, 6.472], [2.869, 3.896, 9.268], [10.046, 8.815, 9.72], [6.768, 1.899, 12.211], [9.619, 8.668, 8.166], [2.504, 10.096, 6.734], [2.319, 4.42, 5.478], [2.261, 8.677, 5.932], [0.765, 8.012, 5.872], [6.924, 6.691, 9.868], [1.303, 0.606, 6.361], [10.314, 9.224, 5.261], [0.126, 6.411, 10.475], [5.412, 8.695, 6.155], [7.575, 3.194, 5.402], [0.594, 7.94, 10.685], [4.571, 9.228, 11.728], [3.236, 4.902, 10.402], [5.421, 3.809, 15.222], [6.533, 0.504, 12.952], [10.102, 4.03, 9.709], [4.936, 7.294, 6.897], [6.99, 5.569, 11.075], [10.053, 5.023, 11.048], [6.409, 2.52, 7.704], [6.594, 1.3, 8.766], [6.242, 6.45, 7.344], [1.959, 2.642, 9.336], [8.523, 5.543, 8.324], [6.326, 9.943, 15.08], [10.264, 0.127, 6.145], [8.034, 1.187, 9.388], [0.291, 4.41, 12.299], [7.616, 6.938, 16.762], [6.286, 6.149, 12.379], [3.404, 10.197, 12.329], [9.132, 2.937, 5.808], [0.816, 5.0, 5.732], [6.099, 10.469, 7.955], [6.101, 9.8, 11.957], [6.217, 2.586, 6.079], [9.75, 4.507, 8.198], [6.29, 8.404, 14.752], [9.269, 3.171, 7.413], [0.504, 5.069, 7.33], [4.152, 6.164, 6.021], [0.719, 6.55, 5.168], [4.422, 9.232, 10.124], [3.755, 4.588, 6.251], [0.606, 8.503, 12.159], [2.544, 9.824, 8.326], [3.454, 4.271, 7.815], [2.011, 0.15, 14.842], [7.463, 6.754, 8.337], [6.268, 4.146, 10.706], [8.517, 5.244, 11.445], [3.888, 0.28, 6.331], [4.923, 3.544, 5.753], [3.262, 8.655, 9.199], [9.679, 10.195, 7.608], [6.525, 0.002, 19.55], [2.695, 1.61, 21.868], [-0.031, 1.602, 22.062], [4.099, 6.852, 22.358], [2.727, -0.147, 23.819], [7.979, -0.146, 23.819], [10.388, 1.47, 19.004], [0.589, 3.357, 14.902], [-0.037, 5.098, 22.067], [7.973, 3.353, 23.833], [1.487, 2.762, 19.121], [8.549, 1.818, 18.128], [1.201, 5.831, 16.211], [3.749, 3.546, 20.244], [9.346, 3.349, 22.358], [2.723, 3.35, 23.828], [0.288, -0.153, 23.877], [1.546, 6.879, 18.89], [2.686, 5.096, 21.871], [2.2, 6.152, 13.513], [7.936, 5.096, 21.872], [8.352, 4.977, 19.625], [7.946, 1.612, 21.872], [-0.03, 8.597, 22.059], [6.013, 8.34, 18.387], [3.613, 6.8, 20.274], [1.437, 1.601, 23.45], [7.976, 6.85, 23.823], [9.394, 5.137, 17.943], [5.534, 6.856, 23.888], [5.19, 3.951, 18.723], [1.662, -0.531, 16.702], [3.292, 4.917, 18.1], [9.352, 3.226, 20.216], [4.099, 3.353, 22.357], [6.688, 1.604, 23.455], [5.216, 8.601, 22.066], [3.104, 0.7, 17.638], [0.389, 1.047, 17.089], [0.05, 8.504, 17.091], [3.232, 8.714, 18.023], [5.565, 3.851, 16.849], [1.332, -0.097, 19.494], [0.284, 6.85, 23.883], [0.598, 5.151, 14.199], [5.539, -0.147, 23.88], [9.351, 6.848, 22.355], [5.532, 3.353, 23.886], [5.05, -0.329, 18.262], [4.105, -0.145, 22.354], [2.724, 6.849, 23.825], [6.683, 5.102, 23.458], [5.22, 1.605, 22.065], [7.512, 1.646, 19.822], [5.212, 5.104, 22.072], [2.343, 8.648, 19.815], [2.693, 8.6, 21.87], [2.391, 5.271, 19.83], [9.843, 6.649, 16.737], [4.924, 1.872, 18.79], [1.436, 8.597, 23.45], [4.124, 2.819, 15.027], [7.945, 8.6, 21.87], [3.047, 1.552, 19.625], [0.282, 3.348, 23.884], [9.356, -0.151, 22.352], [6.686, 8.601, 23.452], [2.435, 8.217, 15.68], [3.859, -0.327, 20.163], [1.432, 5.097, 23.454], [6.781, 3.524, 19.862], [2.867, 6.866, 17.056], [9.139, 6.685, 20.256], [4.026, 5.52, 12.46], [6.467, 5.743, 18.774], [6.943, 6.312, 14.534], [9.389, 6.116, 14.805], [9.203, 0.273, 20.188], [4.861, 6.67, 16.792], [5.292, 0.405, 14.094], [2.301, 8.501, 13.536], [4.957, 5.217, 14.505], [8.233, 8.734, 19.361], [4.138, 7.807, 12.377], [6.976, 3.697, 14.756], [10.314, 1.401, 9.545], [6.119, -0.027, 16.564], [2.17, 3.007, 16.643], [8.841, 2.307, 15.72], [3.318, 1.457, 13.607]]}, "run_times": ["melt and quench of 2 cells with the learned potential PET-MAD, 64 runs (162 atoms): 1,998 to 7,492 s each on 4 vCPUs (AMD EPYC, Intel Xeon).", "r²SCAN relaxation, 128 runs (162 atoms): 122 to 1,138 s each on 16 vCPUs (AMD EPYC, Intel Xeon).", "HSE06 single point, 4 runs (162 atoms): 464 to 1,174 s each on 16 vCPUs (AMD EPYC, Intel Xeon)."]}